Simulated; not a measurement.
{"formula": "Rh3In3Sn", "space_group": "R-3m", "property": "Mössbauer parameters", "of": {"nucleus": "119Sn"}, "method": {"name": "r²SCAN", "program": "dft", "known_error": "In our tests its isomer shifts missed 27 measured ones by 0.12 mm/s on average, and its splittings were typically a quarter off, and too large for tin(II)."}, "notes": ["The parameters are for atoms at rest. Velocities are for the γ ray of 23.87 keV. The splitting has the sign of eQVzz, for the excited level's tabulated quadrupole moment Q of −132 mb (Stone, IAEA, INDC(NDS)-0833, 2021).", "The isomer shift is against CaSnO₃ or SnO₂, from the density at the nucleus by a straight line that is fitted to the measured shifts of 27 sites. How well it ranks similar crystals hasn't been tested.", "Spin–orbit coupling is left out, which can move the gradients at and beside In and Sn. In our tests it moved some heavy elements' by next to nothing, and Bi's in Bi₂Se₃ by over half."], "values": {"sites": {"Sn": {"isomer_shift_mm_per_s": 1.48, "quadrupole_splitting_mm_per_s": -1.24, "Vzz_1e21_V_per_m2": 15.0, "asymmetry": 0, "Vzz_axis": "along c"}}}, "structure": {"cell": {"a": 8.975, "c": 5.567}, "sites": [["Rh", "9d", 0.5, 0, 0.5], ["In", "9e", 0.5, 0, 0], ["Sn", "3a", 0, 0, 0]], "relaxed_in": "r²SCAN", "starting_structure": "a calculated one from the Alexandria database"}, "ground_state": {"method": "r²SCAN", "program": "dft", "energy_above_hull_meV_per_atom": 73, "magnetic_order": "none"}, "notes_on_the_results": {"notes": ["By Löwdin's projections, Sn's valence shell holds 1.23 s and 2.55 p electrons, of which the p orbital along the axis of Vzz holds 0.78 electrons, and the two across it 0.89 each on average. These counts move charge from anions to cations, so they compare only between sites with like neighbours, and to about 0.03 electron. In our tests an imbalance of under 0.2 electron followed the gradient poorly. In a few test crystals an s electron was worth about +3.6 mm/s of shift, and a p electron −0.4."]}, "run_times": {"this_property": ["r²SCAN single point with electric field gradients (7 atoms, 15×15×15 k-mesh): 16 s on 16 vCPUs (Intel Xeon).", "r²SCAN single point with electric field gradients (7 atoms, 1,372 k-points): 23 s on 4 vCPUs (Intel Xeon).", "r²SCAN single point (7 atoms, 9×9×9 k-mesh): 21 s on 4 vCPUs (Intel Xeon).", "Together these used 7.2 vCPU-minutes."]}}